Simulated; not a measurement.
{"formula": "LaMo2Ge2C", "space_group": "P4/mmm", "property": "electric field gradients and quadrupole couplings", "method": {"name": "r²SCAN", "program": "dft", "known_error": "In our tests on 74 crystals, 83 quadrupole couplings of various elements lay typically 10% from the measured ones, and within 25% four times in five, though small ones can be far off."}, "notes": ["The gradients are for atoms at rest. Vzz is the tensor's principal value of largest size. A coupling is the size of eQVzz/h, for the isotope's tabulated quadrupole moment Q (Stone, IAEA, INDC(NDS)-0833, 2021)."], "caution": "Some of these results are doubtful; see the notes after them.", "structure": {"cell": {"a": 4.257, "c": 5.628}, "sites": [["La", "1a", 0, 0, 0], ["Mo", "2e", 0, 0.5, 0.5], ["Ge", "2h", 0.5, 0.5, 0.2231], ["C", "1b", 0, 0, 0.5]], "relaxed_in": "r²SCAN", "starting_structure": "a calculated one from the Alexandria database"}, "values": {"sites": {"La": {"Vzz_1e21_V_per_m2": -12.1, "asymmetry": 0.0, "Vzz_axis": "along c (towards a neighbouring C)", "isotope": "139La", "quadrupole_coupling_size_MHz": 60.4, "highest_NQR_line_MHz": 12.9}, "Mo": {"Vzz_1e21_V_per_m2": 15.7, "asymmetry": 0.67, "isotope": "95Mo", "quadrupole_coupling_size_MHz": 8.37, "highest_NQR_line_MHz": 2.34}, "Ge": {"Vzz_1e21_V_per_m2": 5.98, "asymmetry": 0.0, "isotope": "73Ge", "quadrupole_coupling_size_MHz": 28.4, "highest_NQR_line_MHz": 4.73}, "C": {"Vzz_1e21_V_per_m2": 2.66, "asymmetry": 0.0}}}, "ground_state": {"method": "r²SCAN", "program": "dft", "energy_above_hull_meV_per_atom": 11, "magnetic_order": "none"}, "notes_on_the_results": {"notes": ["At Mo, Ge and C, a coarser mesh of k-points may change the gradient by up to a quarter, or by 0.04 × 10²¹ V/m² where it is small."]}, "run_times": {"this_property": ["r²SCAN single point with electric field gradients (6 atoms, 3,872 k-points): 12 s on 16 vCPUs (AMD EPYC).", "r²SCAN single point with electric field gradients (6 atoms, 1,792 k-points): 20 s on 4 vCPUs (AMD EPYC).", "Together these used 4.5 vCPU-minutes."]}}